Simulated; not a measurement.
{"formula": "La6SCl8", "space_group": "R-3", "property": "band gap", "method": {"name": "HSE06, without phonons or spin–orbit coupling", "program": "dft", "known_error": "In our tests HSE06 closed several narrow gaps, of up to 0.3 eV, and an optical one of 0.75 eV. A zero can also be false where the real crystal has a lower symmetry."}, "notes": ["The calculation keeps the crystal's symmetry, so it could miss a gap that needs orbitals or charges to order, or atoms to pair."], "structure": {"cell": {"a": 7.185, "c": 27.67}, "sites": [["La", "18f", 0.0008, 0.3192, 0.0575], ["S", "3a", 0, 0, 0], ["Cl", "6c", 0, 0, 0.3331], ["Cl", "18f", 0.001, 0.3407, 0.8822]], "relaxed_in": "r²SCAN+rVV10", "starting_structure": "a calculated one from the Alexandria database"}, "values": {"band_gap_eV": 0.0}, "ground_state": {"method": "r²SCAN+rVV10", "program": "dft", "energy_above_hull_meV_per_atom": 50, "band_gap_eV": 0.0, "magnetic_order": "none"}, "run_times": {"this_property": ["HSE06 single point with band energies (15 atoms, 49 k-points, bands at 6 k-points): 49 s on 16 vCPUs (AMD EPYC)."]}}